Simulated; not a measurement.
{"formula": "Rh5Pt4", "space_group": "I4/mmm", "property": "orbital make-up of the electronic states", "method": {"name": "r²SCAN, with Löwdin's projections of the states", "program": "our DFT code", "known_error": "In our tests on 61 crystals, our DFT code and VASP agreed within 0.05 eV on a centre and 1 point on a share nine times in ten, but another choice of orbitals often changes a share by 10 to 60% of itself, and typically moves a centre by 0.1 eV, or by 0.3 for an early metal's d and 0.7 for a metal's p."}, "notes": ["Our DFT code projects the states on free atoms' orbitals, made orthogonal by Löwdin's method, and our own script averages over energy, so counts and shares are approximate.", "A shell's centre is the mean energy of the middle 80% of its filled states, over all its element's atoms, and its marks are the means around their 10% and 90% points. Its count includes its share of the bonds, so a formally empty shell has one too.", "Energies are from the Fermi level, and states are counted down to −12 eV. A shell may have gaps between its marks, so its centre is a mean and needn't be a level. Weight in a distant band can pull a mark far out, and the centre too.", "Densities of states are of both spins, and are converged to about 5%, except beside narrow peaks and in dips. Those at the Fermi level are averaged over about 0.1 eV, so beside a steep edge they take in its tail.", "The rest of the states lies in shells that aren't named, such as most elements' outer s, or in no orbital, as between the atoms. Most metals' empty p shells aren't projected on, so their neighbours' counts and shares take in part of that weight.", "These states are calculated without spin–orbit coupling, which would split Pt 5d."], "structure": {"cell": {"a": 8.202, "c": 3.856}, "sites": [["Rh", "2a", 0, 0, 0], ["Rh", "8i", 0.3378, 0, 0], ["Pt", "8h", 0.3333, 0.3333, 0]], "relaxed_in": "r²SCAN", "starting_structure": "a calculated one from the Alexandria database"}, "values": {"filled_shells": {"Rh 4d": {"electrons_per_atom": 8.2, "centre_eV": -2.95, "lower_mark_eV": -5.8, "upper_mark_eV": -0.6}, "Pt 5d": {"electrons_per_atom": 8.8, "centre_eV": -3.88, "lower_mark_eV": -6.2, "upper_mark_eV": -1.0}}, "states_at_the_fermi_level_per_eV_per_atom": 1.6, "mean_states_per_eV_per_atom_in_ranges_from_the_fermi_level": {"−1.5 to 0 eV": 1.2, "−0.3 to 0 eV": 1.42, "0 to 0.3 eV": 1.95, "0 to 1.5 eV": 0.86}, "shares_at_the_fermi_level_percent": {"Rh 4d": 65, "Pt 5d": 32, "the rest": 3}, "states_at_the_fermi_level_per_eV_per_atom_of_its_element": {"Rh 4d": 1.87, "Pt 5d": 1.15}}, "ground_state": {"method": "r²SCAN", "program": "our DFT code", "energy_above_hull_meV_per_atom": 5, "magnetic_order": "none"}, "notes_on_the_results": {"notes": ["Within 1.5 eV of the Fermi level the density of states, per eV and atom and averaged over about 0.1 eV, is highest (2.00) at +0.20 eV. It stays above half of that from −0.47 to +0.58 eV. Within 1.5 eV of the Fermi level it is lowest (0.24) at +1.30 eV."]}, "run_times": {"this_property": ["Our DFT code, r²SCAN single point with density of states (9 atoms, 10×10×10 k-mesh, 19×19×19 k-mesh for the density of states): 37 s on 16 vCPUs (AMD EPYC)."]}}